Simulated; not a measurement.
{"formula": "Yb3AgO6", "space_group": "P-1", "property": "altermagnetism and spin splitting", "method": {"name": "r²SCAN", "program": "dft", "known_error": "Its classing of a given order agreed with a second analysis for all 137 antiferromagnets in our tests, so it is as sure as the calculated order and structure."}, "notes": ["These values belong to the calculated collinear order, which may well not be the real one, and another order would have others.", "The values leave out spin–orbit coupling.", "The remaining notes are on the crystal's structure and ground state.", "r²SCAN binds trivalent Yb too weakly, by about 0.6 eV for each Yb atom beyond its usual error, and divalent YbCl₂ by 0.4, in our tests against measurement. It also puts Yb's filled 4f levels too high, which narrows the gap of a compound of divalent Yb or closes it.", "The ground state's two gaps alone don't show whether spin–orbit coupling has inverted the bands.", "Beside the open 4f shell of trivalent Ce, Eu or Yb, the gap in r²SCAN usually opens at the 4f levels, and was 4 to 8 times too narrow in our tests on five oxides.", "With spin–orbit coupling a gap in r²SCAN is usually too narrow, unless the bands are inverted, so it needn't be nearer the real one than the gap without.", "r²SCAN can choose the wrong magnetic order, or give one to a crystal that really has none."], "caution": "The crystal's structure or ground state is in some doubt; see the notes after the results.", "structure": {"cell": {"a": 3.494, "b": 5.466, "c": 6.932, "alpha": 89.9, "beta": 77.01, "gamma": 88.86}, "sites": [["Ag", "1a", 0, 0, 0], ["Yb", "1b", 0, 0, 0.5], ["Yb", "2i", 0.3836, 0.5316, 0.765], ["O", "2i", 0.13, 0.2012, 0.2158], ["O", "2i", 0.1721, 0.6819, 0.1047], ["O", "2i", 0.4774, 0.256, 0.5307]], "relaxed_in": "r²SCAN", "starting_structure": "a guess, made by putting other elements into another crystal's structure, and relaxing or resizing it with learned potentials"}, "values": {"is_altermagnet": false, "largest_spin_moment_within_a_sphere_μB": 0.93}, "ground_state": {"method": "r²SCAN", "program": "dft", "energy_above_hull_meV_per_atom": 0, "magnetic_order": "antiferromagnetic", "kind_of_order_is_decided_in_this_method": false}, "notes_on_the_results": {"notes": ["In the calculated order, spins are parallel out to 3.49 Å, and opposed in all of the Yb2–Yb2 pairs at 3.55 Å and in none of the Yb1–Yb2 pairs at 3.56 Å. An element's sites are numbered as they come in the structure. The real crystal's pattern can be another.", "It isn't an altermagnet, since a translation takes one spin's atoms to the other's, which makes the two spins' bands the same at every k-point. None of the orders that were searched is one.", "The remaining notes are on the crystal's structure and ground state.", "The magnetic order is undecided, since the lowest states are too close to rank with confidence.", "The gap depends on the order: in r²SCAN and on the same k-points, another state, with a net moment of 1.0 μB per formula unit, has a gap that is 0.06 eV narrower."]}}